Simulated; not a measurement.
{"formula": "Bi2Si2O7", "space_group": "C2/m", "property": "electric field gradients and quadrupole couplings", "method": {"name": "r²SCAN", "program": "dft", "known_error": "In our tests on 74 crystals, 83 quadrupole couplings of various elements lay typically 10% from the measured ones, and within 25% four times in five, though small ones can be far off."}, "notes": ["The gradients are for atoms at rest. Vzz is the tensor's principal value of largest size. A coupling is the size of eQVzz/h, for the isotope's tabulated quadrupole moment Q (Stone, IAEA, INDC(NDS)-0833, 2021, and for Bi arXiv:2503.19488). A site's number counts its element's sites in the structure's order. The gradients are calculated with harder PAW data than usual, which can change the gradients at elements other than Bi by about a tenth.", "Spin–orbit coupling is left out, which can move the gradients at and beside Bi. In our tests it moved some heavy elements' by next to nothing, and Bi's in Bi₂Se₃ by over half.", "The remaining notes are on the crystal's structure and ground state.", "With spin–orbit coupling a gap in r²SCAN is usually too narrow, so it needn't be nearer the real one than the gap without."], "caution": "Some of these results are doubtful; see the notes after them.", "values": {"sites": {"Bi": {"Vzz_1e21_V_per_m2": 15.2, "asymmetry": 0.55, "Vzz_axis": "at 55° to its shortest bond (to O)", "isotope": "209Bi", "quadrupole_coupling_size_MHz": 155, "highest_NQR_line_MHz": 25.1}, "Si": {"Vzz_1e21_V_per_m2": 1.77, "asymmetry": 0.76}, "O1": {"Vzz_1e21_V_per_m2": 9.52, "asymmetry": 0.06, "isotope": "17O", "quadrupole_coupling_size_MHz": 5.89, "highest_NQR_line_MHz": 1.77}, "O2": {"Vzz_1e21_V_per_m2": -7.69, "asymmetry": 0.46, "isotope": "17O", "quadrupole_coupling_size_MHz": 4.76, "highest_NQR_line_MHz": 1.38}, "O3": {"Vzz_1e21_V_per_m2": 5.37, "asymmetry": 0.89, "isotope": "17O", "quadrupole_coupling_size_MHz": 3.32, "highest_NQR_line_MHz": 0.894}}}, "structure": {"cell": {"a": 7.093, "b": 9.271, "c": 4.714, "beta": 99.98}, "sites": [["Bi", "4g", 0, 0.306, 0], ["Si", "4i", 0.2185, 0, 0.4285], ["O", "2c", 0, 0, 0.5], ["O", "4i", 0.3692, 0, 0.7355], ["O", "8j", 0.2503, 0.1455, 0.251]], "relaxed_in": "r²SCAN", "starting_structure": "a calculated one, made by putting other elements into a structure from the Materials Project or the Crystallography Open Database and relaxing it with the learned potential PET-OMat"}, "ground_state": {"method": "r²SCAN", "program": "dft", "energy_above_hull_meV_per_atom": 53, "magnetic_order": "none"}, "notes_on_the_results": {"notes": ["By Löwdin's projections, Bi's p orbital along the axis of Vzz holds 0.45 electrons, and the two across it 0.50 each on average. These counts move charge from anions to cations, so they compare only between sites with like neighbours, and to about 0.03 electron. In our tests an imbalance of under 0.2 electron followed the gradient poorly.", "Where the asymmetry is near 1, Vzz's sign and axis say little.", "The remaining notes are on the crystal's structure and ground state.", "Without spin–orbit coupling, a wide gap in r²SCAN of an oxide of Bi is typically within about 10% of the measured edge of absorption."]}, "run_times": {"this_property": ["r²SCAN single point with electric field gradients (11 atoms, 256 k-points, 800 eV cutoff): 30 s on 4 vCPUs (AMD EPYC).", "r²SCAN single point (11 atoms, 256 k-points): 18 s on 4 vCPUs (AMD EPYC).", "Together these used 3.2 vCPU-minutes."]}}